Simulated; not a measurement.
{"formula": "SrRhAg", "space_group": "Imma", "property": "Bader charges", "method": {"name": "r²SCAN, with Bader's analysis of the density", "program": "our DFT code", "known_error": "In our tests on over 100 crystals, our DFT code's and VASP's mean charges of an element differed by 0.01 e in the median, and by about 0.3 e at most, in perchlorates, where our DFT code's match a calculation with all the electrons."}, "notes": ["A Bader charge is not an oxidation state: in a salt it's usually smaller, and in an alloy it also counts how the atoms share the space.", "Our own script averages the atoms' charges, and gives any maximum of the density on a bond between two like atoms of a non-metal or metalloid to those atoms.", "Electrons between the atoms, as in an electride, count as an atom's unless the density has a maximum there."], "structure": {"cell": {"a": 5.589, "b": 5.642, "c": 7.922}, "sites": [["Sr", "4e", 0, 0.25, 0.6326], ["Rh", "4a", 0, 0, 0], ["Ag", "4c", 0.25, 0.25, 0.25]], "relaxed_in": "r²SCAN", "starting_structure": "a calculated one from the Alexandria database"}, "values": {"mean_charges_e": {"Sr": 1.29, "Rh": -0.85, "Ag": -0.45}, "mean_basin_volumes_Å3": {"Sr": 18.1, "Rh": 23.2, "Ag": 21.2}}, "ground_state": {"method": "r²SCAN", "program": "our DFT code", "energy_above_hull_meV_per_atom": 49, "magnetic_order": "none"}, "run_times": {"this_property": ["Our DFT code, r²SCAN single point with Bader charges (6 atoms, 9×9×9 k-mesh): 21 s on 4 vCPUs (AMD EPYC)."]}}